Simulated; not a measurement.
{"formula": "GdPtAl", "space_group": "Pnma", "property": "relaxed structure and formation energy", "method": {"name": "r²SCAN", "program": "dft", "known_error": "On alloys and other crystals with few anions or none in our tests, it missed measured formation enthalpies by 0.05 eV per atom and volumes by 1.5% on average. Its competing phases and elements may have used one too. Put on one zero, their energies agreed within 0.13 meV per atom in nine of ten, but about one magnetic run in fifty ended in another state."}, "notes": ["A learned potential took the relaxation's first steps, and DFT finished it. No distortion of lower symmetry was looked for, except any that an order of spins or orbitals brings, so the crystal may be unstable against one.", "The values with spin–orbit coupling rest on a further run, with no atom moved and the spins started along c. All the others leave it out.", "The hull is built from a list of measured and predicted phases of these elements, in the same method. Most of those were relaxed by a learned potential and then loosely by DFT, which in a few left the potential's cell as it was.", "In our tests the cohesive energies of 22 transition metals missed by 0.4 eV per atom on average, and a compound carries its elements' errors in proportion.", "The states at the Fermi level are averaged over about 0.1 eV.", "The formation energy is relative to ferromagnetic hcp Gd, fcc Pt and fcc Al.", "r²SCAN can choose the wrong magnetic order in a metal."], "caution": "Some of these results are doubtful; see the notes after them.", "values": {"formation_energy_eV_per_atom": -1.181, "energy_above_hull_meV_per_atom": 0, "cohesive_energy_eV_per_atom": 5.61, "band_gap_eV": 0.0, "states_at_fermi_level_per_eV_per_atom": 0.46, "unenhanced_sommerfeld_coefficient_mJ_per_K2_per_mol_of_atoms": 1.09, "density_g_per_cm3": 10.51, "volume_Å3_per_atom": 19.97, "magnetic_order": "antiferromagnetic", "kind_of_order_is_decided_in_this_method": true, "net_moment_μB_per_formula_unit": 0.0, "formation_energy_with_spin_orbit_eV_per_atom": -1.177, "band_gap_with_spin_orbit_eV": 0.0, "states_at_fermi_level_with_spin_orbit_per_eV_per_atom": 0.48, "dimensions_of_bonding": 3, "is_polar": false, "nearest_neighbours_Å": {"Pt–Al": 2.6, "Gd–Pt": 2.87}, "neighbours": {"Gd": "5 Pt (1 at 2.87, 2 at 3.03 and 2 at 3.13 Å), 6 Al (1 at 3.07, 2 at 3.19 and 3 at 3.31 Å) and 4 Gd (2 at 3.59 and 2 at 3.66 Å)", "Pt": "4 Al (1 at 2.60, 1 at 2.64 and 2 at 2.67 Å) and 5 Gd (1 at 2.87, 2 at 3.03 and 2 at 3.13 Å)", "Al": "4 Pt (1 at 2.60, 1 at 2.64 and 2 at 2.67 Å), 6 Gd (1 at 3.07, 2 at 3.19 and 3 at 3.31 Å) and 2 Al at 3.16 Å"}, "lowest_mixture_of_other_formulas": [{"formula": "GdPtAl2", "space_group": "Cmcm", "share_of_atoms": 0.667, "formation_energy_eV_per_atom": -1.03, "structure_is_by_analogy": true}, {"formula": "GdPt", "space_group": "Pnma", "share_of_atoms": 0.333, "formation_energy_eV_per_atom": -1.279, "structure_is_from": "the Materials Project"}], "energy_above_that_mixture_meV_per_atom": -68}, "structure": {"cell": {"a": 7.013, "b": 4.424, "c": 7.725}, "sites": [["Gd", "4c", 0.0294, 0.25, 0.1812], ["Pt", "4c", 0.2775, 0.25, 0.8851], ["Al", "4c", 0.1439, 0.25, 0.5654]], "relaxed_in": "r²SCAN", "before_relaxation": {"source": "a calculated one from the Open Quantum Materials Database", "space_group": "Pnma", "cell": {"a": 6.981, "b": 4.447, "c": 7.771}, "sites": [["Gd", "4c", 0.0283, 0.25, 0.1825], ["Pt", "4c", 0.2763, 0.25, 0.8869], ["Al", "4c", 0.1474, 0.25, 0.5663]]}}, "notes_on_the_results": {"notes": ["Learned potentials relaxed some other structures of this formula and put them higher, and DFT didn't calculate them, so one may still be lower. The nearest is in space group P-62m, and is estimated to lie about 25 meV per atom higher.", "The relaxed crystal is itself among the listed phases, one built by analogy with a form of TbPtAl."]}, "run_times": {"relaxation_and_ground_state": ["r²SCAN single point (12 atoms, 54 k-points, spin-polarised): 17 s on 4 vCPUs (AMD EPYC).", "r²SCAN single point, 15 runs (spin-polarised): from 12 s (12 atoms, 180 k-points, light settings) to 51 s (24 atoms, 200 k-points) on 16 vCPUs (AMD EPYC), summing to 5.8 min.", "r²SCAN relaxation, 2 runs (spin-polarised): 26 s (12 atoms, 168 k-points, 5 steps) and 37 s (24 atoms, 96 k-points, 4 steps) on 16 vCPUs (AMD EPYC).", "r²SCAN single point with band energies (24 atoms, 200 k-points, bands at 162 k-points, spin-polarised): 2.5 min on 16 vCPUs (AMD EPYC).", "r²SCAN single point with density of states (24 atoms, 54 k-points, 432-point k-mesh for the density of states, spin-polarised): 68 s on 16 vCPUs (AMD EPYC).", "r²SCAN+SOC single point with density of states (24 atoms, 54 k-points, 432-point k-mesh for the density of states): 31 min on 16 vCPUs (AMD EPYC).", "Together these used 11 vCPU-hours."]}}